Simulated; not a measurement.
{"formula": "BiOBr", "space_group": "P4/nmm", "property": "the optical frequencies, with the atoms that move in each", "method": {"name": "lattice dynamics at Γ, starting from the crystal as relaxed in B3LYP", "program": "our DFT code", "run_in": "B3LYP", "as_run": ["Our DFT code calculated the vibrations at Γ by perturbation theory in B3LYP, for the relaxed crystal."], "in_general": "The harmonic frequencies at the zone centre of the primitive cell are calculated in the ground state's own method and magnetic order, for a metal or an insulator. They leave out the longitudinal shift, anharmonicity and the rest of the zone, so they can't show that a crystal is stable. Against 15 or more crystals' measurements, r²SCAN's and HSE06's highest frequency was typically 2 or 3% off, more if soft. Our DFT code gives the force constants, or VASP the forces on displaced atoms, from which our own scripts take them. The scripts impose the crystal's symmetry and the acoustic sum rule, and find the modes."}, "notes": ["Our DFT code calculated the vibrations at Γ by perturbation theory in B3LYP, for the relaxed crystal."], "caution": "Some of these results are doubtful; see the notes after them.", "values": {"lowest_optical_vibration_at_Γ_in_cm⁻¹": 29, "highest_vibration_at_Γ_without_the_longitudinal_shift_in_cm⁻¹": 499}, "structure": {"origin_choice": 2, "cell": {"a": 3.957, "c": 11.711}, "sites": [["Bi", "2c", 0.25, 0.25, 0.107], ["O", "2a", 0.75, 0.25, 0], ["Br", "2c", 0.25, 0.25, 0.7522]], "relaxed_in": "B3LYP", "starting_structure": "a measured one from the Crystallography Open Database"}, "notes_on_the_results": {"notes": ["Optical vibrations at Γ in cm⁻¹, each with the element that has the largest share of its kinetic energy: 29 (×2, 70% Br), 40 (×2, 51% Bi), 69 (×2, 51% Br), 97 (88% Br), 117 (74% Br), 162 (88% Bi), 243 (×2, 94% O), 368 (100% O), 419 (×2, 100% O), 499 (94% O). In a polar crystal these are the transverse frequencies.", "Each element's frequency in cm⁻¹, if one of its atoms moved in every primitive cell, all in step, with the other atoms held, as a root mean square over sites and directions: Bi 93, O 372 and Br 76. That leaves out the forces between an atom and its own copies, the nearest 4.0 Å away, so an atom that moved alone could be far faster. The root mean square of all the frequencies at Γ, with the three acoustic ones as zero, is 226 cm⁻¹."], "on_the_method": {"caveats": ["Its layers, chains or molecules are all but unbound in this functional, so its volume probably depends on where the relaxation stopped."]}}, "run_times": {"this_calculation": ["Our DFT code, B3LYP DFPT Γ-point phonons with their ground state (6 atoms, 50 k-points): 6.3 min on 16 vCPUs (AMD EPYC)."]}}